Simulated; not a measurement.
{"material": "amorphous SiO₂/largely crystalline HfO₂ with an oxide layer of 50% La and 50% Nb", "family": "dipole layers between amorphous silica and largely crystalline hafnia", "design": {"dopant": "La", "codopant": "Nb", "share": 50}, "added_cations_1e14_per_cm2": {"La": 3.63, "Nb": 3.63}, "method": "Learned potentials made this structure. NEP89 quenched the two films, and PET-MAD relaxed them, and then, with every mass set to 25 u, melted the middle of the stack at 5000 K, held it at 3200 K for 4.5 ps, cooled it to 1400 K in 9 ps and then to 100 K, and relaxed it. r²SCAN at 500 eV (PAW, Γ point, dipole correction) then relaxed it for up to 12 steps, towards 0.12 eV/Å. Atoms tagged 0 stayed where the potentials put them, and those tagged 2 moved as one body. The undoped stacks' and crystalline oxides' values were calculated beforehand in the DFT code, with the same PAW files. A threshold shift is the vacuum step of a blank, which is the same stack with a layer of HfO₂, less this stack's.", "check_against_measurements": "This method missed its check: for six elements, differences between mean shifts were 0.32 V off, where 0.25 was allowed and predicting no change gives 0.44. That supports a large change's direction, and not its size. The other quantities are unchecked. No measured shift was compared for Nb.", "limits": "There is no silicon channel, gate metal or fixed charge, and the layer was put at the interface by hand. The potentials have no explicit long-range electrostatics. PET-MAD's energies favour large dipoles more than r²SCAN's do, so it probably exaggerates differences between layers. The slab's free faces can set its gap. The melt's height is fixed by an assumed volume for each oxide, which the added thickness mostly repeats.", "note": "This is one small glass. Its step scatters from glass to glass by 0.6 to 1.2 V, depending on the layer, so only the mean of many is a prediction. A state's shares are as the DFT code divides it among the atoms, and another division would give other shares.", "zero_of_the_shifts": "The blank only adds HfO₂ to HfO₂, which should shift nothing, yet its vacuum step lies 0.26 ± 0.05 V from that of the stack with no layer, for an unknown cause. So the zero of these shifts is unsure by about that much, and those from the blank were mostly more negative than the measured ones.", "threshold_shift_of_all_cells_V": {"mean": -0.347, "standard_error": 0.067, "cells": 127, "mean_from_the_stack_with_no_layer": -0.077}, "r2SCAN": {"vacuum_step_hafnia_less_silica_eV": 0.62, "slab_gap_eV": 3.322, "highest_filled_state_shares": {"O": 0.95, "Si": 0.0, "Hf": 0.03, "Nb": 0.01, "La": 0.01}, "lowest_empty_state_shares": {"O": 0.64, "Si": 0.31, "Hf": 0.0, "Nb": 0.01, "La": 0.05}, "threshold_shift_V": -1.504, "largest_force_left_eV_per_angstrom": 0.085, "dopants": {"La": {"effective_coordination_number": 5.42, "oxygen_bond_angstrom": 2.405, "share_of_its_oxygens_on_Si": 0.0, "share_of_its_oxygens_on_Hf": 0.47}, "Nb": {"effective_coordination_number": 3.9, "oxygen_bond_angstrom": 1.866, "share_of_its_oxygens_on_Si": 0.0, "share_of_its_oxygens_on_Hf": 0.4}}, "Si_O_Si_bridges": 48, "oxygens_on_one_Si": 0, "O_O_bonds": 0}, "structure_from_the_learned_potentials": {"cell_angstrom": [10.5, 10.5, 30.0], "elements": "O Si O O O O Si O O O Si O O Si O O Si Si Si O O Si O O O Si Si O Si O O O Si O O Si Si O O Si O Si O Si O O O O Si Si O O Si O O Si O O Si O O O O O O O Si O O O Si O O O Hf O O O O O Hf O O Hf O O Hf O O O Hf O O O Hf O O O Hf O Hf O O O O O O O O O O O Hf O O Hf Hf Hf O O Hf O O Hf Hf Hf Hf Hf Hf Hf O O O Hf Hf Hf O O O O O O Hf O O Nb O O La La O O La O O Nb O Nb O O O O O O O Nb O La", "tags": "010010001011001101110100101100110100100110001000000100100001011101101111112212221112112212212112212111222112122222112122222121222111111121111212111111111111111111111111", "positions_angstrom": [[7.891, 5.193, 6.503], [9.356, 1.786, 10.515], [6.822, 0.282, 8.233], [1.609, 0.13, 8.183], [1.822, 1.607, 10.484], [0.536, 1.276, 6.062], [8.693, 3.921, 7.167], [8.406, 7.182, 8.204], [3.533, 8.97, 12.166], [0.491, 7.145, 8.097], [8.799, 4.698, 10.273], [7.806, 1.702, 10.068], [2.058, 3.404, 5.553], [9.74, 7.282, 9.143], [9.413, 3.35, 11.108], [7.078, 8.943, 10.112], [4.563, 2.6, 8.442], [2.372, 7.982, 11.585], [3.261, 5.123, 11.658], [9.667, 6.092, 10.296], [5.439, 8.671, 7.936], [9.976, 9.354, 11.378], [3.94, 5.146, 5.414], [1.858, 6.798, 5.824], [3.05, 5.233, 10.044], [4.308, 0.776, 6.113], [6.022, 5.994, 11.141], [0.926, 8.749, 11.865], [6.03, 9.64, 9.087], [7.02, 7.79, 6.03], [6.039, 9.82, 12.353], [3.896, 1.074, 12.061], [7.302, 1.797, 8.499], [9.84, 8.734, 9.878], [4.41, 7.724, 5.668], [0.564, 7.515, 6.5], [7.107, 8.72, 11.723], [9.622, 7.086, 5.872], [4.414, 2.258, 5.364], [3.155, 2.241, 11.201], [9.801, 0.538, 11.495], [1.221, 1.483, 8.986], [6.127, 2.892, 8.539], [3.434, 6.524, 6.15], [4.86, 5.24, 11.98], [3.928, 3.719, 7.487], [5.436, 10.142, 5.756], [4.317, 1.161, 7.705], [8.194, 6.815, 6.624], [3.628, 3.622, 5.898], [8.135, 2.38, 7.215], [2.482, 6.465, 12.252], [0.884, 2.815, 6.482], [3.536, 6.479, 7.76], [10.123, 1.53, 9.145], [1.424, 10.497, 6.562], [8.848, 4.271, 8.728], [2.868, 0.084, 5.825], [5.616, 8.594, 6.319], [7.29, 4.991, 10.821], [0.703, 9.109, 6.243], [6.638, 7.205, 12.039], [5.63, 2.933, 13.616], [4.826, 10.153, 10.065], [10.112, 3.799, 6.394], [4.083, 2.643, 9.96], [3.663, 6.566, 9.339], [1.507, 2.741, 7.998], [5.247, 6.606, 9.831], [8.648, 8.902, 12.228], [4.554, 10.135, 11.677], [2.781, 7.789, 10.005], [4.853, 8.774, 18.833], [6.554, 8.589, 20.752], [10.101, 0.531, 23.106], [8.354, 9.915, 22.819], [10.067, 0.764, 20.973], [6.602, 9.593, 24.631], [8.352, 7.192, 22.627], [8.349, 1.942, 22.62], [10.075, 4.825, 19.3], [6.653, 3.33, 20.698], [1.311, 6.283, 18.878], [4.851, 8.446, 24.208], [10.25, 6.096, 20.982], [2.97, 7.412, 16.692], [1.35, 8.448, 24.212], [1.35, 4.669, 22.822], [4.959, 0.805, 19.142], [4.85, 9.916, 22.817], [8.35, 3.193, 24.206], [6.692, 2.805, 16.146], [8.352, 4.667, 22.82], [10.222, 4.73, 17.28], [8.361, 7.509, 20.544], [3.102, 1.9, 24.576], [3.106, 7.152, 24.584], [6.548, 6.047, 20.904], [6.601, 5.78, 23.111], [2.898, 0.748, 20.82], [10.018, 10.077, 19.152], [1.556, 3.537, 18.902], [4.849, 4.668, 22.82], [6.598, 7.152, 24.579], [6.6, 1.901, 24.574], [0.362, 1.412, 18.711], [10.118, 3.363, 20.748], [4.847, 7.193, 22.624], [2.697, 4.659, 17.094], [4.849, 1.942, 22.62], [10.097, 1.899, 24.579], [1.35, 9.917, 22.819], [3.1, 0.531, 23.105], [1.348, 7.195, 22.63], [3.144, 8.564, 20.738], [8.351, 2.186, 20.507], [8.352, 8.445, 24.21], [3.224, 4.741, 19.346], [3.1, 9.594, 24.632], [1.347, 1.944, 22.622], [4.849, 3.193, 24.206], [10.102, 9.592, 24.635], [10.098, 7.15, 24.588], [1.337, 7.593, 20.532], [10.1, 5.783, 23.114], [1.251, 2.145, 20.462], [1.349, 3.195, 24.208], [6.603, 0.53, 23.104], [3.1, 5.783, 23.112], [6.593, 10.037, 19.275], [10.094, 8.616, 20.721], [3.14, 3.283, 20.767], [6.675, 0.795, 21.0], [6.664, 4.855, 19.166], [4.851, 7.444, 20.512], [4.928, 2.249, 20.509], [6.6, 4.341, 24.634], [3.086, 6.034, 20.93], [8.307, 8.829, 18.959], [8.387, 3.557, 18.87], [8.475, 6.07, 19.186], [10.1, 4.34, 24.636], [3.252, 10.042, 19.206], [3.099, 4.341, 24.636], [8.851, 3.583, 14.71], [1.617, 6.225, 16.888], [1.367, 9.158, 19.006], [4.884, 3.641, 18.919], [9.083, 2.252, 16.908], [8.749, 5.65, 15.753], [0.766, 2.251, 16.014], [6.569, 9.828, 17.111], [5.365, 7.164, 16.742], [3.584, 2.585, 15.832], [8.192, 0.906, 18.924], [8.091, 9.551, 16.132], [8.141, 0.447, 14.904], [5.195, 3.479, 15.326], [6.875, 5.557, 17.279], [7.736, 7.832, 15.509], [2.724, 0.904, 17.772], [4.809, 6.148, 18.925], [2.8, 3.597, 12.049], [0.43, 6.642, 15.579], [9.646, 10.022, 17.037], [2.141, 2.515, 17.097], [5.101, 5.313, 15.263], [7.735, 2.22, 13.52]]}, "structure_after_r2SCAN": {"cell_angstrom": [10.5, 10.5, 30.0], "elements": "O Si O O O O Si O O O Si O O Si O O Si Si Si O O Si O O O Si Si O Si O O O Si O O Si Si O O Si O Si O Si O O O O Si Si O O Si O O Si O O Si O O O O O O O Si O O O Si O O O Hf O O O O O Hf O O Hf O O Hf O O O Hf O O O Hf O O O Hf O Hf O O O O O O O O O O O Hf O O Hf Hf Hf O O Hf O O Hf Hf Hf Hf Hf Hf Hf O O O Hf Hf Hf O O O O O O Hf O O Nb O O La La O O La O O Nb O Nb O O O O O O O Nb O La", "tags": "010010001011001101110100101100110100100110001000000100100001011101101111112212221112112212212112212111222112122222112122222121222111111121111212111111111111111111111111", "positions_angstrom": [[7.891, 5.193, 6.503], [9.357, 1.79, 10.527], [6.822, 0.282, 8.233], [1.609, 0.13, 8.183], [1.83, 1.603, 10.474], [0.536, 1.276, 6.062], [8.693, 3.921, 7.167], [8.406, 7.182, 8.204], [3.544, 8.948, 12.15], [0.491, 7.145, 8.097], [8.805, 4.697, 10.276], [7.813, 1.71, 10.055], [2.058, 3.404, 5.553], [9.74, 7.282, 9.143], [9.431, 3.36, 11.086], [7.087, 8.947, 10.097], [4.563, 2.6, 8.442], [2.373, 7.968, 11.582], [3.251, 5.11, 11.655], [9.679, 6.092, 10.286], [5.439, 8.671, 7.936], [9.977, 9.344, 11.37], [3.94, 5.146, 5.414], [1.858, 6.798, 5.824], [3.039, 5.219, 10.037], [4.308, 0.776, 6.113], [6.012, 5.986, 11.121], [0.927, 8.735, 11.844], [6.03, 9.64, 9.087], [7.02, 7.79, 6.03], [6.044, 9.826, 12.334], [3.89, 1.057, 12.048], [7.302, 1.797, 8.499], [9.841, 8.736, 9.861], [4.41, 7.724, 5.668], [0.564, 7.515, 6.5], [7.105, 8.723, 11.71], [9.622, 7.086, 5.872], [4.414, 2.258, 5.364], [3.157, 2.235, 11.207], [9.792, 0.516, 11.47], [1.221, 1.483, 8.986], [6.127, 2.892, 8.539], [3.434, 6.524, 6.15], [4.85, 5.236, 11.954], [3.928, 3.719, 7.487], [5.436, 10.142, 5.756], [4.317, 1.161, 7.705], [8.194, 6.815, 6.624], [3.628, 3.622, 5.898], [8.135, 2.38, 7.215], [2.469, 6.452, 12.239], [0.884, 2.815, 6.482], [3.536, 6.479, 7.76], [10.124, 1.538, 9.148], [1.424, 10.497, 6.562], [8.848, 4.271, 8.728], [2.868, 0.084, 5.825], [5.616, 8.594, 6.319], [7.293, 5.007, 10.796], [0.703, 9.109, 6.243], [6.593, 7.221, 12.0], [5.519, 2.967, 13.609], [4.819, 10.14, 10.056], [10.112, 3.799, 6.394], [4.08, 2.635, 9.955], [3.656, 6.55, 9.342], [1.507, 2.741, 7.998], [5.246, 6.577, 9.794], [8.651, 8.862, 12.201], [4.553, 10.123, 11.672], [2.78, 7.776, 9.998], [4.935, 8.62, 18.852], [6.645, 8.446, 20.77], [10.183, 0.387, 23.123], [8.436, 9.771, 22.836], [10.159, 0.621, 20.974], [6.684, 9.449, 24.648], [8.434, 7.047, 22.644], [8.431, 1.798, 22.637], [10.161, 4.676, 19.337], [6.736, 3.19, 20.703], [1.379, 6.164, 18.908], [4.932, 8.302, 24.225], [10.31, 5.96, 20.99], [3.024, 7.277, 16.76], [1.432, 8.303, 24.229], [1.432, 4.525, 22.839], [5.045, 0.649, 19.172], [4.932, 9.772, 22.834], [8.432, 3.049, 24.223], [6.745, 2.672, 15.953], [8.433, 4.522, 22.837], [10.376, 4.574, 17.312], [8.446, 7.345, 20.551], [3.184, 1.756, 24.592], [3.187, 7.008, 24.601], [6.652, 5.907, 20.919], [6.683, 5.636, 23.128], [2.978, 0.613, 20.833], [10.098, 9.93, 19.174], [1.62, 3.413, 18.957], [4.93, 4.524, 22.837], [6.679, 7.008, 24.596], [6.682, 1.757, 24.59], [0.428, 1.305, 18.709], [10.194, 3.223, 20.784], [4.929, 7.049, 22.641], [2.792, 4.514, 17.157], [4.93, 1.798, 22.637], [10.179, 1.755, 24.596], [1.432, 9.773, 22.836], [3.182, 0.387, 23.122], [1.429, 7.051, 22.646], [3.23, 8.433, 20.763], [8.433, 2.043, 20.533], [8.434, 8.301, 24.227], [3.315, 4.594, 19.376], [3.181, 9.449, 24.649], [1.429, 1.8, 22.639], [4.931, 3.049, 24.222], [10.184, 9.448, 24.652], [10.18, 7.006, 24.605], [1.417, 7.469, 20.563], [10.182, 5.639, 23.13], [1.332, 2.006, 20.494], [1.431, 3.051, 24.225], [6.684, 0.386, 23.121], [3.181, 5.639, 23.129], [6.675, 9.889, 19.307], [10.163, 8.477, 20.738], [3.226, 3.149, 20.795], [6.764, 0.656, 21.014], [6.736, 4.703, 19.188], [4.934, 7.304, 20.541], [5.007, 2.099, 20.529], [6.682, 4.197, 24.65], [3.165, 5.902, 20.945], [8.394, 8.672, 18.957], [8.483, 3.405, 18.873], [8.552, 5.926, 19.148], [10.182, 4.196, 24.653], [3.336, 9.898, 19.233], [3.18, 4.197, 24.652], [8.956, 3.528, 14.676], [1.683, 6.078, 16.934], [1.445, 9.032, 19.031], [4.962, 3.477, 18.936], [9.197, 2.058, 16.972], [8.838, 5.498, 15.86], [0.836, 2.1, 16.023], [6.635, 9.686, 17.131], [5.409, 7.046, 16.787], [3.61, 2.459, 15.861], [8.273, 0.756, 18.95], [8.158, 9.392, 16.163], [8.177, 0.241, 14.892], [5.151, 3.439, 15.342], [6.871, 5.336, 17.261], [7.792, 7.673, 15.536], [2.808, 0.784, 17.819], [4.91, 5.994, 18.963], [2.786, 3.59, 12.04], [0.491, 6.55, 15.645], [9.711, 9.937, 17.052], [2.176, 2.38, 17.155], [5.003, 5.266, 15.26], [7.656, 2.16, 13.716]]}, "run_times": ["melt and quench of 2 cells with the learned potential PET-MAD, 64 runs (168 atoms): 2,417 to 5,120 s each on 4 vCPUs (AMD EPYC, Intel Xeon).", "r²SCAN relaxation, 127 runs (168 atoms): 125 to 1,059 s each on 16 vCPUs (AMD EPYC, Intel Xeon).", "HSE06 single point, 4 runs (168 atoms): 414 to 1,059 s each on 16 vCPUs (AMD EPYC, Intel Xeon)."]}